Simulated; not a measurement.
{"formula": "Cr5Ge3C", "space_group": "P6_3/mcm", "property": "Bader charges", "method": {"name": "r²SCAN, with Bader's analysis of the density", "program": "our DFT code", "known_error": "In our tests on over 100 crystals, our DFT code's and VASP's mean charges of an element differed by 0.01 e in the median, and by about 0.3 e at most, in perchlorates, where our DFT code's match a calculation with all the electrons."}, "notes": ["Sites are numbered by element in the order of the structure's list, and are given only where an element's atoms differ by 0.05 e or more.", "A range is over the atoms of one site, which the magnetic order or its distortion makes unlike.", "A Bader charge is not an oxidation state: in a salt it's usually smaller, and in an alloy it also counts how the atoms share the space.", "Our own script averages the atoms' charges, and gives any maximum of the density on a bond between two like atoms of a non-metal or metalloid to those atoms.", "Electrons between the atoms, as in an electride, count as an atom's unless the density has a maximum there.", "The remaining notes are on the crystal's structure and ground state.", "r²SCAN puts the magnetic metals Cr, Fe and Co too low in energy beside many of their compounds, so one that has been made can seem unstable, most of all where that element is among its competing phases.", "A non-collinear magnetic order, of which none was calculated, may be lower.", "r²SCAN can give a metal moments that are too large, or that the real one lacks, and can choose the wrong order.", "r²SCAN's large moments on Cr made several metals' volumes over 5% too large in our tests."], "caution": "The crystal's structure or ground state is in some doubt; see the notes after the results.", "structure": {"cell": {"a": 7.249, "c": 5.15}, "sites": [["Cr", "4d", "1/3", "2/3", 0], ["Cr", "6g", 0.2203, 0, 0.25], ["Ge", "6g", 0.5952, 0, 0.25], ["C", "2b", 0, 0, 0]], "relaxed_in": "r²SCAN", "starting_structure": "a calculated one from the Materials Cloud three-dimensional crystals database, as copied in the data set Massive Atomic Diversity"}, "values": {"mean_charges_e": {"Cr": 0.83, "Ge": -0.91, "C": -1.42}, "charges_of_unlike_sites_e": {"Cr1": {"from": 0.56, "to": 0.66}, "Cr2": 0.97}, "mean_basin_volumes_Å3": {"Cr": 10.6, "Ge": 18.1, "C": 9.9}}, "ground_state": {"method": "r²SCAN", "program": "our DFT code", "energy_above_hull_meV_per_atom": 61, "magnetic_order": "ferrimagnetic"}, "notes_on_the_results": {"notes": ["The remaining notes are on the crystal's structure and ground state.", "In its magnetic order, a distortion shifts atoms by up to 0.02 Å, which is averaged out in the structure that is given."]}, "run_times": {"this_property": ["Our DFT code, r²SCAN single point with Bader charges (18 atoms, 490 k-points, spin-polarised): 45 s on 16 vCPUs (AMD EPYC)."]}}